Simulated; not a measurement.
{"film": "amorphous In₂O₃", "defect": "one added H", "method": "Plane-wave PAW DFT in VASP 6.6.1, with the potentials In_d, Ga_d_GW, Zn, O and H, at 450 eV, in a periodic amorphous cell of about 72 metal atoms, made self-consistent at the one k-point (¼, ¼, ¼). Each run begins with a rough one in PBEsol, which in a charged cell gives a BRMIX warning, as it starts from neutral atoms. Every run is a single point at a structure that r²SCAN relaxed in our DFT code, in a cell that a learned potential had quenched. A defect's structure is a minimum from a search about one site. It needn't be the lowest there, nor its charge the stable one. The cell has one defect for about 100 O, and a uniform background cancels any charge. Its O are matched to the perfect film's by the least movement, which also names any vacant site, and a distance from the defect is from the nearest of that site and its H. r²SCAN and LAK are meta-GGAs, and HSE06 is a screened hybrid. A quadrupole coupling, as NMR sees it, is C_Q = eQV_zz/h, where V_zz is the largest principal value in size of the electric field gradient at the nucleus, with the atoms at rest and no spin. η is that tensor's asymmetry, from 0 to 1, and near 1 the sign of C_Q means little. Q is 2.85783 for ²H, −25.58 for ¹⁷O, 772 for ¹¹⁵In, 107 for ⁷¹Ga and 122 for ⁶⁷Zn, in mb (Pyykkö, Mol. Phys. 116, 1328, 2018), the last good to 8%. The cores are frozen, so their polarisation is left out. The atoms described are any H, any hydroxyl's O, the nearest metal to any H on metal and, where electrons are trapped, the nearby metal or pair of metals whose spheres gain most s electrons in r²SCAN. Beside an H, those must also match the metals that hold the electrons in our DFT code. If that leaves no O or no metal, the most changed one is added, which is that within 4 Å whose 1s level the defect moves most, up or down. In, Ga and Zn count as bonded to O within 2.65, 2.35 and 2.5 Å, and to H within 2.45, 2.2 and 2.25, and H to O within 1.3.", "film's_making": "The film is modelled by 7 cubic, periodic and stoichiometric cells of 180 atoms, with no surface and no hydrogen of their own. A learned potential cooled each from a melt, at 30 K/ps from 1,900 to 700 K, at no pressure. Most compositions were cooled more slowly, but those like this one then tend to crystallise. 5 more of this film's cells were dropped for beginning to crystallise. r²SCAN relaxed the cells to zero pressure, though a cube keeps a shear stress of about 1 GPa, and aged them: it put a vacancy (neutral, and +2) or a proton at each O, or a hydride beside each metal atom, relaxed, undid that and relaxed again, and kept any form that was over 0.04 eV lower with no O–O or metal–metal bond. A wider search can still find lower ones. A sputtered or ALD film isn't made so, and its structure may differ.", "known_errors": "Against PySCF's r²SCAN with all electrons in 11 small molecules, the gradients at In, Ga and Zn were on average 10 to 12% too small with the usual potentials, and 2 to 4% with semicore ones, which free the next s and p shells. With either they were about 4% too small at O, and 3% too large at H. In four cells of amorphous InGaZnO₄, semicore potentials raised In's by 10%, Ga's by 9% and Zn's by 4%. No value here is corrected for that. In five defects' cells with the usual potentials, a cutoff of 600 eV or four k-points moved an element's in r²SCAN by under 1% on average. No larger cell was tried, and no second code has repeated a film.", "lab_check": "Against seven measured couplings of Zn, Ga and O in crystalline oxides and hydroxides, r²SCAN's median miss was 20%, which misses our bar of 15%, LAK's 20% and HSE06's 18%. r²SCAN's were 20 to 26% too small at three Ga, 43% at the one Zn, and up to 17% too large at three O. With semicore potentials, which we tried afterwards, its median miss was 18%. We found none at In or H, or in a film.", "series": "Quadrupole couplings: added H atoms in amorphous In₂O₃", "cell": {"name": "cell 3, site 165", "atoms_with_no_defect": "In72 O108", "side_Å": 13.46, "film's_density_g/cm³": 6.77}, "charge": "−1", "hydrogen_is": "H on metal", "atoms_within_4_Å_of_the_defect_or_described_below,_by_their_numbers_in_this_cell,_xyz_in_Å": "H 180: 0.00 0.00 0.00; In 59: -1.08 -1.60 0.49; In 43: 0.49 1.97 0.13; O 135: 1.90 0.73 1.40; O 165: -0.58 1.75 -1.68; O 98: 1.31 -1.43 -1.71; In 0: 2.40 -0.97 0.08; O 84: 0.93 -2.23 1.14; O 131: -2.68 -0.40 -0.10; In 57: 0.05 0.08 -2.82; O 124: -1.60 -0.29 2.43; O 150: -0.96 2.21 1.70; In 23: -0.07 0.96 3.24; In 8: -2.98 1.15 1.25; O 116: -0.74 -3.38 -0.80; O 103: 2.03 3.12 -0.76; O 89: -1.31 -1.40 -3.32; O 127: 3.75 0.30 -1.09; O 158: 1.80 0.98 -3.39", "about_this_form": ["This form came from a search for H on metal, which usually isn't the lowest at this charge: in r²SCAN a hydroxyl beside a metal–metal bond is often lower."], "nuclei": [{"nucleus": "²H of atom 180", "is": "an H on metal", "neighbours_(and_how_many_O_each_metal_has)": "In at 2.00 Å (5 O), In at 2.03 Å (4 O); nearest O at 2.47 and 2.49 Å", "C_Q_MHz": {"r²SCAN": 0.043, "LAK": 0.045, "HSE06": 0.045}, "η": {"r²SCAN": 0.14, "LAK": 0.15, "HSE06": 0.14}}, {"nucleus": "¹⁷O of atom 131", "is": "the most changed O within 4 Å", "neighbours_(and_how_many_O_each_metal_has)": "In at 2.07 Å (6 O), In at 2.09 Å (5 O), In at 2.11 Å (5 O)", "from_the_defect_Å": 2.71, "in_the_perfect_film": "In at 2.06 Å (5 O), In at 2.10 Å (6 O), In at 2.16 Å (5 O)", "moved_from_there_Å": 0.13, "in_the_perfect_film_in_r²SCAN": {"C_Q_MHz": -5.02, "η": 0.87}, "C_Q_MHz": {"r²SCAN": 4.58, "LAK": 4.19, "HSE06": 4.83}, "η": {"r²SCAN": 0.78, "LAK": 0.81, "HSE06": 0.76}}, {"nucleus": "¹¹⁵In of atom 59", "is": "the nearest metal to an H on metal", "neighbours": "O at 2.09, 2.13, 2.21, 2.22 and 2.40 Å; H at 2.00 Å; nearest metal In at 3.35 Å", "from_the_defect_Å": 2.0, "in_the_perfect_film": "O at 2.06, 2.08, 2.09, 2.19 and 2.47 Å; nearest metal In at 3.33 Å", "moved_from_there_Å": 0.16, "in_the_perfect_film_in_r²SCAN": {"C_Q_MHz": -223, "η": 0.94}, "C_Q_MHz": {"r²SCAN": 241, "LAK": 239, "HSE06": 253}, "η": {"r²SCAN": 0.43, "LAK": 0.43, "HSE06": 0.47}}], "other_atoms_within_4_Å": {"columns": "the atom (and its neighbours), its distance from the defect in Å, C_Q in MHz in the perfect film in r²SCAN, the same here in r²SCAN, LAK and HSE06, and η here in r²SCAN", "rows": ["In 43 (4 O and 1 H, was 5 O) 2.03 137 203 200 213 0.34", "O 135 (In3) 2.47 -4.52 3.64 3.37 3.87 0.88", "O 165 (In3) 2.49 6.44 6.48 6.03 6.79 0.59", "O 98 (In3) 2.58 5.42 4.96 4.64 5.21 0.56", "In 0 (5 O) 2.60 118 77 78 82 0.52", "O 84 (In4, was In3) 2.67 4.89 1.92 1.81 2.01 0.81", "In 57 (5 O) 2.82 -255 -295 -291 -309 0.48", "O 124 (In4) 2.93 -2.39 -2.39 -2.28 -2.50 0.34", "O 150 (In4) 2.95 -3.05 -3.45 -3.29 -3.59 0.62", "In 23 (5 O) 3.38 320 310 308 325 0.47", "In 8 (6 O) 3.43 -140 -191 -189 -204 0.52", "O 116 (In3) 3.55 4.82 4.42 4.10 4.65 0.10", "O 103 (In4) 3.80 2.19 2.78 2.57 2.98 0.88", "O 89 (In3) 3.84 5.06 4.88 4.47 5.15 0.70", "O 127 (In3) 3.92 5.64 5.64 5.26 5.95 0.42", "O 158 (In3) 3.96 3.60 3.55 3.15 3.82 0.32"]}, "run_times": ["r²SCAN ground state, with core levels and field gradients, in VASP, 2 runs (180 to 181 atoms): 461 to 526 s each on 16 vCPUs (Intel Xeon).", "LAK ground state, with core levels and field gradients, in VASP (181 atoms): 921 s on 16 vCPUs (AMD EPYC).", "HSE06 ground state, with core levels and field gradients, in VASP (181 atoms): 1,492 s on 16 vCPUs (AMD EPYC)."]}